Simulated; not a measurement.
{"formula": "Sr2GaRuO6", "space_group": "Fm-3m", "property": "relaxed structure and formation energy", "method": {"name": "r²SCAN", "program": "dft", "known_error": "On oxides and halides in our tests, it missed measured formation enthalpies by 0.07 eV per atom and volumes by 1% on average. Its competing phases and elements may have used any of our builds. Put on one zero, their energies agreed within 0.13 meV per atom in nine of ten, but about one magnetic run in fifty ended in another state."}, "notes": ["A learned potential took the relaxation's first steps, and DFT finished it. No distortion of lower symmetry was looked for, except any that an order of spins or orbitals brings, so the crystal may be unstable against one.", "The hull is built from a list of measured and predicted phases of these elements, in the same method. Most of those were relaxed by a learned potential and then loosely by DFT, which in a few left the potential's cell as it was.", "In our tests the cohesive energies of 22 transition metals missed by 0.4 eV per atom on average, and a compound carries its elements' errors in proportion.", "Its gap is called direct or indirect in the zone of the magnetic cell, which is twice as large as the crystal's primitive cell and folds its bands.", "The calculation leaves out spin–orbit coupling, which is strong on Ru, and can change or remove the moments, and with them the order and any gap.", "r²SCAN can choose the wrong magnetic order, or give one to a crystal that really has none."], "caution": "Some of these results are doubtful; see the notes after them.", "structure": {"cell": {"a": 7.804}, "sites": [["Sr", "8c", 0.25, 0.25, 0.25], ["Ga", "4a", 0, 0, 0], ["Ru", "4b", 0.5, 0.5, 0.5], ["O", "24e", 0.2511, 0, 0]], "relaxed_in": "r²SCAN", "before_relaxation": {"source": "a calculated one from the Alexandria database", "space_group": "Fm-3m", "cell": {"a": 7.906}, "sites": [["Sr", "8c", 0.25, 0.25, 0.25], ["Ga", "4a", 0, 0, 0], ["Ru", "4b", 0.5, 0.5, 0.5], ["O", "24e", 0.2507, 0, 0]]}}, "values": {"formation_energy_eV_per_atom": -2.29, "energy_above_hull_meV_per_atom": 0, "cohesive_energy_eV_per_atom": 5.27, "band_gap_eV": 0.84, "gap_is_direct": false, "least_direct_gap_eV": 1.17, "density_g_per_cm3": 6.18, "volume_Å3_per_atom": 11.88, "magnetic_order": "antiferromagnetic", "kind_of_order_is_decided_in_this_method": true, "net_moment_μB_per_formula_unit": 0.0, "dimensions_of_bonding": 3, "is_polar": false, "nearest_neighbours_Å": {"Ru–O": 1.94, "Ga–O": 1.96, "Sr–O": 2.76}, "neighbours": {"Sr": "12 O at 2.76 Å [SrO₁₂ cuboctahedron]", "Ga": "6 O at 1.96 Å [GaO₆ octahedron]", "Ru": "6 O at 1.94 Å [RuO₆ octahedron]", "O": "1 Ru at 1.94 Å, 1 Ga at 1.96 Å (Ru–O–Ga 180°) and 4 Sr at 2.76 Å"}, "shortest_distances_of_other_pairs_Å": {"Sr–Ga": 3.38, "Sr–Ru": 3.38, "Sr–Sr": 3.9, "Ga–Ru": 3.9}, "lowest_mixture_of_other_formulas": [{"formula": "Sr5Ru4O15", "space_group": "P-3c1", "share_of_atoms": 0.4, "formation_energy_eV_per_atom": -2.084, "structure_is_by_analogy": true}, {"formula": "SrGa2O4", "space_group": "P2_1/c", "share_of_atoms": 0.35, "formation_energy_eV_per_atom": -2.46, "structure_is_from": "the Materials Project"}, {"formula": "Sr4Ru2O9", "space_group": "P321", "share_of_atoms": 0.25, "formation_energy_eV_per_atom": -2.319, "structure_is_from": "the Materials Project"}], "energy_above_that_mixture_meV_per_atom": -15}, "notes_on_the_results": {"notes": ["Through its 12 O, Sr shares faces with 6 Sr, 4 Ga and 4 Ru, and corners with 12 Sr. Through its 6 O, Ga shares faces with 8 Sr, and corners with 6 Ru. Through its 6 O, Ru shares faces with 8 Sr, and corners with 6 Ga.", "The formation energy is relative to fcc Sr (ferromagnetic in r²SCAN, unlike the real metal; the moments lower that metal by about 8 meV per Sr atom), α-Ga, hcp Ru and O₂ molecules.", "Another structure of this formula, one from our own calculations in space group I4/m, lies 4 meV per atom below the crystal, which counts as a tie, and has nearly the same volume.", "Without a U, the gap in r²SCAN of a compound with moments on an open d shell can be several times too narrow."]}, "run_times": {"relaxation_and_ground_state": ["The learned potential PET-MAD, first guess at the structure, which DFT may not use (10 atoms): 14 s on 4 vCPUs (AMD EPYC).", "r²SCAN single point, 9 runs: from 6 s (10 atoms, 4×4×4 k-mesh, spin-polarised) to 20 s (20 atoms, 150 k-points, spin-polarised) on 4 vCPUs (AMD EPYC), summing to 1.8 min.", "r²SCAN relaxation (10 atoms, 6×6×6 k-mesh, spin-polarised, 5 steps): 16 s on 4 vCPUs (AMD EPYC).", "r²SCAN single point with band energies, 3 runs (20 atoms, 150 k-points, spin-polarised): from 9 s (bands at 6 k-points) to 23 s (bands at 80 k-points) on 16 vCPUs, summing to 44 s.", "Together these used 21 vCPU-minutes."]}}